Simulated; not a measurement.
{"formula": "ScMgZnAl", "space_group": "Pmmm", "property": "electric field gradients and quadrupole couplings", "method": {"name": "r²SCAN", "program": "dft", "known_error": "In our tests on 74 crystals, 83 quadrupole couplings of various elements lay typically 10% from the measured ones, and within 25% four times in five, though small ones can be far off."}, "notes": ["The gradients are for atoms at rest. Vzz is the tensor's principal value of largest size. A coupling is the size of eQVzz/h, for the isotope's tabulated quadrupole moment Q (Stone, IAEA, INDC(NDS)-0833, 2021)."], "caution": "Some of these results are doubtful; see the notes after them.", "structure": {"cell": {"a": 3.698, "b": 4.421, "c": 4.495}, "sites": [["Sc", "1a", 0, 0, 0], ["Mg", "1g", 0, 0.5, 0.5], ["Zn", "1d", 0.5, 0, 0.5], ["Al", "1f", 0.5, 0.5, 0]], "relaxed_in": "r²SCAN", "starting_structure": "a calculated one from the Alexandria database"}, "values": {"sites": {"Sc": {"Vzz_1e21_V_per_m2": -1.96, "asymmetry": 0.13, "isotope": "45Sc", "quadrupole_coupling_size_MHz": 10.4, "highest_NQR_line_MHz": 2.23}, "Mg": {"Vzz_1e21_V_per_m2": 1.32, "asymmetry": 0.13, "isotope": "25Mg", "quadrupole_coupling_size_MHz": 6.34, "highest_NQR_line_MHz": 1.9}, "Zn": {"Vzz_1e21_V_per_m2": 2.26, "asymmetry": 0.79, "isotope": "67Zn", "quadrupole_coupling_size_MHz": 6.67, "highest_NQR_line_MHz": 1.83}, "Al": {"Vzz_1e21_V_per_m2": 1.63, "asymmetry": 0.73, "Vzz_axis": "along c", "isotope": "27Al", "quadrupole_coupling_size_MHz": 5.79, "highest_NQR_line_MHz": 1.6}}}, "ground_state": {"method": "r²SCAN", "program": "dft", "energy_above_hull_meV_per_atom": 71, "magnetic_order": "none"}, "notes_on_the_results": {"notes": ["By Löwdin's projections, Al's p orbital along the axis of Vzz holds 1.04 electrons, and the two across it 1.02 each on average. These counts move charge from anions to cations, so they compare only between sites with like neighbours, and to about 0.03 electron. In our tests an imbalance of under 0.2 electron followed the gradient poorly.", "At Sc, Mg and Zn, a coarser mesh of k-points may change the gradient by up to a quarter, or by 0.04 × 10²¹ V/m² where it is small."]}, "run_times": {"this_property": ["r²SCAN single point with electric field gradients, 2 runs (4 atoms): 12 s (5,408 k-points) and 25 s (13,464 k-points) on 16 vCPUs (AMD EPYC).", "r²SCAN single point (4 atoms, 2,860 k-points): 24 s on 4 vCPUs (AMD EPYC).", "Together these used 11 vCPU-minutes."]}}